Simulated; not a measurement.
{"property": "adsorption energy beyond DFT", "adsorbate": "H2O", "adsorbate_name": "water", "adsorbate_formula": "H2O", "surface": "bare hexagonal La₂O₃(0001)", "series": ["Adsorption of the hydrides of C, N, O and F on bare hexagonal La₂O₃(0001), changing the element", "Adsorption of water and the alcohols, ROH, on bare hexagonal La₂O₃(0001), changing the group R", "Adsorption of OHx on bare hexagonal La₂O₃(0001), changing the number of H", "Adsorption of oxidants on bare hexagonal La₂O₃(0001), changing the oxidant", "Adsorption of H2O on bare oxides, changing the oxide", "Adsorption of H2O on hexagonal La₂O₃(0001), changing how the surface is ended"], "definition": "The energy of the slab with one adsorbate, less those of the relaxed clean slab and the free adsorbate, so that a negative one means binding. It has no zero-point, thermal or spin–orbit term.", "slab": "The slab was cut from the bulk crystal, with 2 layers of five planes, of which the lowest is held. Its back is bare and relaxed. Its cell has 54 O and 36 La, and one adsorbate on one side, which is 0.83 per nm².", "structures": "A value beyond DFT is from single points on r²SCAN+rVV10's lattice and structures, and not at its own minimum. The structure with the adsorbate is the lowest found in which it stays whole, from poses that learned potentials proposed. Its O is bonded to 1 La of the surface; 1 of its H is bonded to 1 La of the surface. It donates 1 hydrogen bond.", "methods": {"RPA": "Exact exchange and the RPA's correlation on PBEsol's orbitals, with PAW, cutoffs of 570 eV for the orbitals and 200 eV for the response, and the DFT code's own corrections for that cutoff and for the mesh. It takes the whole slab, without spin, in a cell 24 Å high, with the Γ point, and the free adsorbate in a box. rSE adds renormalised single excitations.", "the functionals": "Plane-wave PAW DFT, with a dipole correction and Gaussian smearing of 0.01 eV, extrapolated to none. r²SCAN+rVV10 relaxed the slabs at a cutoff of 570 eV with the Γ point. rev-vdW-DF2, RPBE-D3, HSE06-D3 and ωB97M-V are self-consistent single points on those structures, at 510 eV (570 for ωB97M-V). D3 is the dftd3 library's, with zero damping for RPBE and Becke–Johnson damping for HSE06. The free adsorbate is in a box, at Γ. The DFT code's cutoffs are the middle of a smooth edge, and its single points have its search for lower electronic states. The slab's runs have no spin, and that with the adsorbate was tested for a magnetic state."}, "known_errors": {"beyond DFT": "This sort of face and adsorbate is unchecked against measurements. Against 13 measured energies of small molecules on bare TiO₂, RPA+rSE erred by 0.23 eV (29%) on average, nearly all by binding too strongly, which missed our marks; RPA erred by 0.06 eV (8%) on average, which met our marks; r²SCAN+rVV10 erred by 0.14 eV (18%) in the same cases. rSE can overshoot in bonds to a metal with an empty d shell. In 76 adsorptions on covalent faces, mostly weak ones (with a median of 0.4 eV), correcting a cluster to CCSD(T) moved RPA+rSE by 0.03 eV (6%) on average, and the RPA alone lay 0.09 eV (17%) from the result. In tests of convergence alone, a finer mesh or a higher response cutoff moved the RPA by 0.01 eV (1%) on average.", "the functionals": "Against 25 measured energies of small molecules on bare MgO, TiO₂ and ZnO, r²SCAN+rVV10 passed our check. It missed them by 0.12 eV on average (20% of their mean), always binding too strongly, and changes between like cases by 0.08 eV (23%). The other methods' errors in the energies were 9% in rev-vdW-DF2, 17% in RPBE-D3, 24% in HSE06-D3 and 19% in ωB97M-V. In 76 adsorptions of molecules on silicon and, less often, its oxide and nitride, mostly weak ones, the mean differences from our values corrected to CCSD(T) were 8% (0.05 eV) for r²SCAN+rVV10, 10% for rev-vdW-DF2, 12% for ωB97M-V, 15% for RPBE-D3 and 17% for HSE06-D3. In 70 random cases, two searches that were at least as thorough as this one differed by over 0.05 eV in five (by up to 1.2 eV, or about 50%), and in a sixth only one of them found a minimum with the molecule whole. So a lower structure is missed in a few per cent or more. In 25 cases, 1.3 to 2 times the area moved the energy by 0.02 eV on average (1%), and 0.19 at most. In 27 cases on nine crystalline faces, a slab half as thick again moved it by 0.01 eV on average (1%) and 0.08 at most, but on rutile TiO₂(110) the thickness moved it by up to 0.3 eV (12%)."}, "adsorption_energy_eV": {"RPA+rSE": -0.63, "RPA": -0.57, "r²SCAN+rVV10": -0.7, "rev-vdW-DF2": -0.61, "RPBE-D3": -0.5, "HSE06-D3": -0.7, "ωB97M-V": -0.66}, "agreement": "All the methods agree on the sign.", "parts_of_RPA+rSE_eV": {"without_correlation": -0.2, "RPA_correlation": -0.37, "single_excitations": -0.06}, "structure": {"about": "In Å, from the slab's nearest atom, with z along the outward normal.", "cell_ang": [[11.786, 0.0, 0.0], [-5.893, 10.207, 0.0], [0.0, 0.0, 27.0]], "adsorbate": ["O -1.50 -0.86 1.93", "H -1.21 -1.65 2.40", "H -0.69 -0.48 1.47"], "nearest_atoms_of_the_slab": ["O 0.00 0.00 0.00", "La -2.05 -1.18 -0.66", "O -2.03 -3.46 -0.11", "O -4.03 -0.02 -0.21", "La 1.91 -1.16 -0.72", "La -0.06 2.25 -0.70", "O -0.07 -2.26 -2.19", "O -1.97 1.11 -2.20", "O 1.89 -3.43 -0.09", "O -2.03 3.38 -0.10"]}, "run_times": ["the RPA on PBEsol's orbitals, in the DFT code, 2 runs (90 to 93 atoms): 53 to 57 s each on one H200.", "the RPA on PBEsol's orbitals, for the free adsorbate, in the DFT code (3 atoms): 14 s on one H200."]}